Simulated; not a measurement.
{"formula": "Mg5CdO6", "space_group": "C2/m", "property": "point defect", "of": {"defect": "interstitial Mg"}, "method": {"name": "HSE06 supercell at one k-point, with the atoms held where r²SCAN left them after a search in PBEsol, and corrected for its size", "program": "VASP 6.6.1, with our DFT code for the band gap and the permittivities, and pydefect 0.10.1 for the correction"}, "notes": ["Charges from +2 to 0 were calculated, in a supercell of 96 atoms whose images lie 10.6 Å apart. There, at one mean-value k-point, away from Γ, VASP relaxed seven defect structures with PBEsol, and then, with r²SCAN, the best at each charge that the defect held. A relaxation stops, often at its first step in the second functional, once it is predicted to gain under 4 meV more in the first or 8 meV in the second, and that gain is counted. One that runs out of steps may have up to 50 meV left. The size correction (after Kumagai and Oba) uses a static permittivity of 12.3 to 13.0 by axis.", "Only its likeliest places were calculated, so a lower one may have been missed. Only the nearest neighbours are listed, so longer bonds may be left out.", "The remaining notes are on the crystal's structure and ground state.", "The gap in r²SCAN is typically 20 to 30% too narrow, by our tests."], "caution": "Some of these results are doubtful; see the notes after them.", "structure": {"cell": {"a": 5.284, "b": 9.145, "c": 5.275, "beta": 109.63}, "sites": [["Mg", "2a", 0, 0, 0], ["Mg", "4g", 0, 0.3331, 0], ["Mg", "4h", 0, 0.1675, 0.5], ["Cd", "2d", 0, 0.5, 0.5], ["O", "4i", 0.2371, 0, 0.7657], ["O", "8j", 0.2373, 0.1761, 0.2434]], "relaxed_in": "r²SCAN", "starting_structure": "a calculated one from the Alexandria database"}, "values": {"host_band_gap_eV": 4.55, "stable_charges": null, "transition_levels": [{"charges": "+2/+1", "above_valence_band_eV": null, "below_conduction_band_eV": null}, {"charges": "+1/0", "above_valence_band_eV": null, "below_conduction_band_eV": null}]}, "ground_state": {"method": "r²SCAN", "program": "our DFT code", "energy_above_hull_meV_per_atom": 55, "magnetic_order": "none"}, "notes_on_the_results": {"notes": ["VASP then ran HSE06 on two of the defect's structures and on the perfect cell, with the atoms held. Those are the states that were stable in r²SCAN or might become so, and the hybrid hasn't tested any other charge. The valence-band top is the perfect cell's highest level, moved by r²SCAN's step from its k-point to the true top, and the gap of 4.6 eV is HSE06's by our DFT code.", "As the Fermi level rises through the gap, the defect's charge seems to go from +2 to +1, then 0. (+2/+1) isn't settled: at a charge of +1, the study in r²SCAN, with self-interaction taken out, traps its electron, and the hybrid binds it less than that study does, and by under 0.6 eV if at all, on a structure from that study. (+1/0) isn't settled: at a charge of +1, the study in r²SCAN, with self-interaction taken out, traps its electron, and the hybrid binds it less than that study does, and by under 0.6 eV if at all, on a structure from that study. It isn't known whether the defect can turn negative.", "Counting from the valence-band top, the study from r²SCAN's energies, in the same gap, has (+2/+1) at 3.92 eV; (+1/0) not settled. That study's energy at a charge of +1 isn't plain r²SCAN's, whose self-interaction tends to spread a carrier. The trapped electron's energy is taken from its orbital, as calculated in the same structure without that carrier. Not all of that study's levels are settled.", "At a charge of +2, it has 4 O at 1.85 Å.", "With self-interaction taken out, the study in r²SCAN traps an electron 0.64 eV from the conduction-band bottom, at a charge of +1. Methods can differ by half an eV or more on such a carrier, even on one structure.", "These further numbers aren't settled. A state at a charge of +1 isn't counted, since a carrier is bound less than in r²SCAN with its self-interaction taken out. If it is counted, then by HSE06's own states, at +2 and +1, (+2/+1) lies 0.00 eV inside the conduction band.", "HSE06 often makes so wide a gap too narrow, by a few tenths of an eV or, in the widest, by over 2 eV, so levels may lie further from one edge or both than is given, and one just inside the true gap may be missed."], "on_the_method": {"known_error": "This sort of defect wasn't checked systematically, but donors' levels deeper than 0.1 eV were 0.3 eV from measured ones on average, and anion vacancies' 0.5 eV."}}, "run_times": {"this_property": ["Our DFT code, r²SCAN single point (12 atoms, 100 k-points): 6 s on 4 vCPUs (AMD EPYC).", "Our DFT code, HSE06 single point with band energies (12 atoms, 36 k-points, bands at 1 k-point): 17 s on 16 vCPUs (AMD EPYC).", "Our DFT code, r²SCAN single point with band energies (12 atoms, 180 k-points, bands at 4 k-points): 9 s on 4 vCPUs (AMD EPYC).", "Our DFT code, r²SCAN DFPT Γ-point phonons, permittivity and Born charges with their ground state (12 atoms, 100 k-points, further k-points of its own for the field's response): 24 s on 16 vCPUs (AMD EPYC).", "pydefect, finite-size charge corrections, 15 runs: 2 to 5 s each on 4 vCPUs (AMD EPYC), summing to 46 s.", "Its runs, timed or not, include those on the perfect crystal, and the semilocal search for the defect's structures."]}}